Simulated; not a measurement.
{"formula": "CdFe2O4", "space_group": "Fd-3m", "property": "electric field gradients and quadrupole couplings", "method": {"name": "r²SCAN+U (U = 2.5 eV on Fe)", "program": "dft", "known_error": "In our tests on 74 crystals, none a known magnet or with a U, 83 quadrupole couplings lay typically 10% from the measured ones, but small ones can be far off, and in four salts with nearly degenerate d orbitals Fe's Mössbauer splittings were mostly 1.6 to 3 times too large."}, "notes": ["The gradients are for atoms at rest. Vzz is the tensor's principal value of largest size. A coupling is the size of eQVzz/h, for the isotope's tabulated quadrupole moment Q (Stone, IAEA, INDC(NDS)-0833, 2021).", "The gradients are those of the magnetic state, whose order, uneven filling of the orbitals or slight distortion can give a site a gradient or an asymmetry that the structure's symmetry forbids. Where it makes a site's atoms differ, the largest is given. An NQR line leaves out the hyperfine field of that order, which would split it.", "The remaining notes are on the crystal's structure and ground state.", "In our tests on oxides, the gap in r²SCAN with a U missed measured ones by 0.5 eV on average, and was about as often too wide as too narrow.", "r²SCAN+U can choose the wrong magnetic order, or give one to a crystal that really has none."], "caution": "The crystal's structure or ground state is in some doubt; see the notes after the results.", "values": {"sites": {"Cd": {"Vzz_1e21_V_per_m2": 0.57, "asymmetry": 0.15}, "Fe": {"Vzz_1e21_V_per_m2": -3.99, "asymmetry": 0.1}, "O": {"Vzz_1e21_V_per_m2": 0.77, "asymmetry": 0.53, "Vzz_axis": "towards a neighbouring Cd", "isotope": "17O", "quadrupole_coupling_size_MHz": 0.478, "highest_NQR_line_MHz": 0.137}}}, "structure": {"origin_choice": 2, "cell": {"a": 8.733}, "sites": [["Cd", "8a", 0.125, 0.125, 0.125], ["Fe", "16d", 0.5, 0.5, 0.5], ["O", "32e", 0.2673, 0.2673, 0.2673]], "relaxed_in": "r²SCAN+U (U = 2.5 eV on Fe)", "starting_structure": "a calculated one from the Materials Project"}, "ground_state": {"method": "r²SCAN+U", "program": "dft", "energy_above_hull_meV_per_atom": 15, "magnetic_order": "antiferromagnetic"}, "notes_on_the_results": {"notes": ["By Löwdin's projections, O's p orbital along the axis of Vzz holds 1.75 electrons, and the two across it 1.76 each on average. These counts move charge from anions to cations, so they compare only between sites with like neighbours, and to about 0.03 electron. In our tests an imbalance of under 0.2 electron followed the gradient poorly.", "The remaining notes are on the crystal's structure and ground state.", "In its magnetic order, a distortion strains the crystal by up to 0.5%, which is averaged out in the structure that is given."]}, "run_times": {"this_property": ["r²SCAN+U single point with electric field gradients (28 atoms, 108 k-points, spin-polarised): 23 s on 16 vCPUs (AMD EPYC).", "r²SCAN+U single point (28 atoms, 108 k-points, spin-polarised): 32 s on 16 vCPUs (AMD EPYC).", "Together these used 15 vCPU-minutes."]}}